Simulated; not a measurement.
{"formula": "Yb5Ag3", "space_group": "I4/mcm", "property": "electric field gradients and quadrupole couplings", "method": {"name": "r²SCAN", "program": "dft", "known_error": "In our tests on 74 crystals, 83 quadrupole couplings of various elements lay typically 10% from the measured ones, and within 25% four times in five, though small ones can be far off."}, "notes": ["The gradients are for atoms at rest. Vzz is the tensor's principal value of largest size. A site's number counts its element's sites in the structure's order.", "Spin–orbit coupling is left out, which can move the gradients at and beside Yb. In our tests it moved some heavy elements' by next to nothing, and Bi's in Bi₂Se₃ by over half.", "The remaining notes are on the crystal's structure and ground state.", "r²SCAN binds trivalent Yb too weakly, by about 0.6 eV for each Yb atom beyond its usual error, and divalent YbCl₂ by 0.4, in our tests against measurement. It also puts Yb's filled 4f levels too high, which narrows the gap of a compound of divalent Yb or closes it."], "caution": "Some of these results are doubtful; see the notes after them.", "structure": {"cell": {"a": 7.758, "c": 14.463}, "sites": [["Yb", "4c", 0, 0, 0], ["Yb", "16l", 0.167, 0.667, 0.1469], ["Ag", "4a", 0, 0, 0.25], ["Ag", "8h", 0.3718, 0.8718, 0]], "relaxed_in": "r²SCAN", "starting_structure": "a measured one from the Crystallography Open Database"}, "values": {"sites": {"Yb1": {"Vzz_1e21_V_per_m2": null}, "Yb2": {"Vzz_1e21_V_per_m2": null}, "Ag1": {"Vzz_1e21_V_per_m2": -4.13, "asymmetry": 0.0, "Vzz_axis": "along c (towards a neighbouring Yb)"}, "Ag2": {"Vzz_1e21_V_per_m2": -3.97, "asymmetry": 0.23, "Vzz_axis": "at right angles to c (towards a neighbouring Ag)"}}}, "ground_state": {"method": "r²SCAN", "program": "dft", "energy_above_hull_meV_per_atom": 3, "magnetic_order": "none"}, "notes_on_the_results": {"notes": ["In 10²¹ V/m², Vzz comes out as +6.89 (asymmetry 0.00) at Yb1 and +3.43 (asymmetry 0.23) at Yb2. That isn't given as a value, since the f shell may be partly filled, and this calculation can't be relied on for which of its orbitals are filled.", "By Löwdin's projections, Ag1's d orbitals hold 9.75 electrons, and dxy + dx²−y² − (dxz + dyz)/2 − dz² is −0.01, with z along the axis of Vzz; Ag2's d orbitals hold 9.74 electrons, and dxy + dx²−y² − (dxz + dyz)/2 − dz² is −0.01, with z along the axis of Vzz. These counts move charge from anions to cations, so they compare only between sites with like neighbours, and to about 0.03 electron. A positive imbalance makes Vzz more positive, but uneven p orbitals, which aren't counted, often outweigh it.", "The remaining notes are on the crystal's structure and ground state.", "Its volume ends 7% smaller than in the measured structure from which it began, which is beyond the usual error.", "Spin–orbit coupling takes the ground state's density of states at the Fermi level from 0.97 to 3.17 per eV per atom. So large a change may come from a sharp peak, and is then unreliable."]}, "run_times": {"this_property": ["r²SCAN single point with electric field gradients (16 atoms, 432 k-points): 42 s on 16 vCPUs (AMD EPYC).", "r²SCAN single point with electric field gradients (16 atoms, 200 k-points): 70 s on 4 vCPUs (AMD EPYC).", "r²SCAN single point (16 atoms, 200 k-points): 96 s on 4 vCPUs (AMD EPYC).", "Together these used 22 vCPU-minutes."]}}